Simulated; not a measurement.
{"material": "monolayer WSe₂ on Ti(10-10)", "family": "contacts to monolayer semiconductors", "design": {"channel": "WSe2", "contact": "Ti", "face": "(10-10)"}, "system": "monolayer WSe₂ on Ti(10-10)", "channel": "WSe₂", "contact": "Ti", "contact_structure": "hcp", "contact_face": "(10-10)", "method": "One unstrained sheet on a slab of the contact, relaxed in r²SCAN+rVV10 by our DFT code, with 0.1 eV of Gaussian smearing, from a structure that the learned potential PET-MAD had chosen and relaxed. The free sheet's HSE06 band edges, with spin–orbit shifts from r²SCAN in VASP, are placed by the electrostatic potential at the sheet's innermost atoms. The values are the cells' weighted mean.", "check_against_measurements": {"summary": "Against published spectra of 18 monolayers on clean conductors (such as those of Bruix et al.), hole barriers were 0.20 eV off (root mean square, and 0.64 at worst), and the change from one channel to another 0.13 eV off, while three monolayer transistors' electron barriers (Xing et al. and Liu et al.) were 0.16 to 0.63 eV under the calculated ones. The change from one contact to another is much less sure: in those spectra it was 0.23 eV off, no better than predicting no change (0.20), and in devices, mostly of thicker flakes that were calculated as one sheet, it was 0.34 eV off against 0.42, a gain that rests on one laboratory's series, with only 5 of 14 large calculated changes measured at half their size or more. One more measured contact gave no result, as its relaxation didn't settle. A later comparison, with one spectrum each of MoSSe, WSSe, PtTe₂, phosphorene, arsenene and PbI₂ (such as that of Sakano et al.), was worse: their hole barriers were 0.38 eV off (0.73 for phosphorene), and a change of channel 0.41 eV, against 0.73 for predicting none. Beyond those, only the dichalcogenides of Mo and W, PtSe₂, InSe and GaSe were compared. The other properties, the metallic compounds and most of the other contacts weren't.", "properties": {"electron barrier": {"bar": "missed, with an error of 0.23 eV in a change of contact in spectra, against 0.20 for predicting no change, though it met the bar in devices and, over all the spectra, for a change of channel", "least_change_taken_as_resolved": "0.45 eV"}, "hole barrier": {"bar": "missed, with an error of 0.23 eV in a change of contact in spectra, against 0.20 for predicting no change, though it met the bar in devices and, over all the spectra, for a change of channel", "least_change_taken_as_resolved": "0.45 eV"}}, "failed": {"a barrier's change between two contacts, against spectra": "an error in a change of 0.23 eV, against a bar of 0.40 and 0.20 for predicting no change, though it beat that against devices"}}, "limits": "This is an ideal, clean and static contact to an undoped sheet, unlike a metal that is evaporated straight onto one. The free sheet's edges are moved rigidly, which leaves out the contact's screening of the gap and the mixing of their states. Barriers read from transistors can be far lower. Only pure Fe, Co and Ni have spin, and no charge density wave is looked for. The sheet can shift one thin slab's work function by up to about 0.3 eV.", "notes": ["a spacing that is marked as unreliable counted the atoms within 0.9 Å of the sheet's lowest, and the one beside it is of its whole lowest plane"], "caution": "Some of these results are doubtful; see the notes after them.", "definitions": "The electron barrier is the sheet's conduction edge less the Fermi level, and the hole barrier the Fermi level less its valence edge. The spacing is between the two facing planes of atoms. The work of separation parts the two without letting either relax.", "free_sheet": {"structure": "2H", "lattice_A": [3.299, 3.299], "ionisation_energy_eV": 5.229, "electron_affinity_eV": 3.48}, "values": {"electron_barrier_eV": 0.873, "hole_barrier_eV": 0.876, "work_function_of_slab_underside_eV": 3.969, "vacuum_level_change_on_adding_sheet_eV": 0.373, "rigid_work_of_separation_J_per_m2": 2.139, "spacing_between_outer_planes_A": 2.093}, "cells": [{"contact_thickness": "8 planes", "contact_strains": [0.0143, -0.009], "area_A2": 122.51, "weight": 0.5, "values": {"electron_barrier_eV": 0.874, "hole_barrier_eV": 0.876, "work_function_of_slab_underside_eV": 3.962, "vacuum_level_change_on_adding_sheet_eV": 0.381, "rigid_work_of_separation_J_per_m2": 2.14, "spacing_between_outer_planes_A": 2.09}, "largest_force_eV_per_A": 0.025, "structure_from_learned_potential": {"cell_A": [[-1.649, 8.57, 0.0], [-13.195, -5.714, 0.0], [0.0, 0.0, 28.103]], "symbols": ["W", "Se", "Se", "W", "Se", "Se", "W", "Se", "Se", "W", "Se", "Se", "W", "Se", "Se", "W", "Se", "Se", "W", "Se", "Se", "W", "Se", "Se", "W", "Se", "Se", "W", "Se", "Se", "W", "Se", "Se", "W", "Se", "Se", "W", "Se", "Se", "Ti", "Ti", "Ti", "Ti", "Ti", "Ti", "Ti", "Ti", "Ti", "Ti", "Ti", "Ti", "Ti", "Ti", "Ti", "Ti", "Ti", "Ti", "Ti", "Ti", "Ti", "Ti", "Ti", "Ti", "Ti", "Ti", "Ti", "Ti", "Ti", "Ti", "Ti", "Ti", "Ti", "Ti", "Ti", "Ti", "Ti", "Ti", "Ti", "Ti", "Ti", "Ti", "Ti", "Ti", "Ti", "Ti", "Ti", "Ti", "Ti", "Ti", "Ti", "Ti", "Ti", "Ti", "Ti", "Ti", "Ti", "Ti", "Ti", "Ti", "Ti", "Ti", "Ti", "Ti", "Ti", "Ti", "Ti", "Ti", "Ti", "Ti", "Ti", "Ti"], "positions_A": [[-22.09, -1.449, 19.066], [-22.19, 0.341, 20.834], [-22.145, 0.282, 17.156], [-23.828, 1.097, 19.082], [-23.868, 3.198, 20.585], [-23.86, 3.16, 17.57], [-18.91, -1.633, 19.03], [-18.938, 0.379, 20.631], [-18.827, 0.474, 17.557], [-20.734, 1.336, 19.062], [-20.533, 3.22, 20.741], [-20.522, 3.237, 17.332], [-22.061, 4.244, 19.054], [-22.175, 6.084, 20.755], [-22.215, 6.056, 17.241], [-17.103, 1.42, 19.166], [-17.317, 3.282, 20.837], [-17.168, 3.289, 17.405], [-18.891, 4.247, 19.077], [-18.973, 6.088, 20.796], [-18.795, 6.176, 17.277], [-13.913, 1.28, 19.402], [-13.953, 3.253, 20.967], [-13.924, 3.132, 17.666], [-15.6, 4.161, 19.246], [-15.612, 6.107, 20.873], [-15.516, 6.2, 17.697], [-17.301, 7.095, 19.227], [-17.313, 8.942, 20.967], [-17.086, 8.976, 17.566], [-11.029, 1.099, 19.086], [-10.563, 3.111, 20.698], [-10.654, 3.147, 17.607], [-12.32, 4.176, 19.234], [-12.229, 6.055, 20.909], [-12.422, 6.014, 17.437], [-13.828, 7.135, 19.324], [-13.96, 8.915, 21.103], [-13.758, 9.077, 16.398], [-10.142, 3.928, 15.279], [-5.669, 4.58, 15.537], [-1.124, 5.64, 15.284], [-9.791, 1.049, 15.292], [-5.025, 1.802, 15.289], [-0.606, 2.813, 15.189], [-9.136, -1.747, 15.564], [-4.633, -1.079, 15.338], [0.088, 0.04, 15.249], [-6.581, -2.781, 14.443], [-3.667, 6.478, 14.395], [-12.311, 2.067, 14.37], [-7.67, 2.904, 14.495], [-3.11, 3.661, 14.433], [-11.705, -0.984, 14.368], [-7.174, 0.055, 14.38], [-2.529, 0.691, 14.583], [-11.13, -3.697, 14.539], [-8.888, -3.333, 12.86], [-5.956, 6.19, 12.86], [-1.374, 7.142, 12.86], [-9.988, 2.381, 12.86], [-5.406, 3.333, 12.86], [-0.825, 4.285, 12.86], [-9.438, -0.476, 12.86], [-4.856, 0.476, 12.86], [-0.275, 1.428, 12.86], [-6.872, -1.428, 11.951], [-2.291, -0.476, 11.951], [-12.554, 3.333, 11.951], [-7.972, 4.285, 11.951], [-3.39, 5.238, 11.951], [-12.004, 0.476, 11.951], [-7.422, 1.428, 11.951], [-2.841, 2.381, 11.951], [-11.454, -2.381, 11.951], [-9.163, -1.904, 10.27], [-4.582, -0.952, 10.27], [-1.649, 8.57, 10.27], [-10.263, 3.809, 10.27], [-5.681, 4.761, 10.27], [-1.1, 5.714, 10.27], [-9.713, 0.952, 10.27], [-5.131, 1.904, 10.27], [-0.55, 2.857, 10.27], [-7.147, 0.0, 9.399], [-2.566, 0.952, 9.399], [-11.179, -3.809, 9.399], [-6.598, -2.857, 9.399], [-3.665, 6.666, 9.399], [-12.279, 1.904, 9.399], [-7.697, 2.857, 9.399], [-3.116, 3.809, 9.399], [-11.729, -0.952, 9.399], [-9.438, -0.476, 7.836], [-4.856, 0.476, 7.836], [-0.275, 1.428, 7.836], [-8.888, -3.333, 7.836], [-5.956, 6.19, 7.836], [-1.374, 7.142, 7.836], [-9.988, 2.381, 7.836], [-5.406, 3.333, 7.836], [-0.825, 4.285, 7.836], [-7.422, 1.428, 7.0], [-2.841, 2.381, 7.0], [-11.454, -2.381, 7.0], [-6.872, -1.428, 7.0], [-2.291, -0.476, 7.0], [-12.554, 3.333, 7.0], [-7.972, 4.285, 7.0], [-3.39, 5.238, 7.0], [-12.004, 0.476, 7.0]]}, "structure_after_dft": {"cell_A": [[-1.649, 8.57, 0.0], [-13.195, -5.714, 0.0], [0.0, 0.0, 28.103]], "symbols": ["W", "Se", "Se", "W", "Se", "Se", "W", "Se", "Se", "W", "Se", "Se", "W", "Se", "Se", "W", "Se", "Se", "W", "Se", "Se", "W", "Se", "Se", "W", "Se", "Se", "W", "Se", "Se", "W", "Se", "Se", "W", "Se", "Se", "W", "Se", "Se", "Ti", "Ti", "Ti", "Ti", "Ti", "Ti", "Ti", "Ti", "Ti", "Ti", "Ti", "Ti", "Ti", "Ti", "Ti", "Ti", "Ti", "Ti", "Ti", "Ti", "Ti", "Ti", "Ti", "Ti", "Ti", "Ti", "Ti", "Ti", "Ti", "Ti", "Ti", "Ti", "Ti", "Ti", "Ti", "Ti", "Ti", "Ti", "Ti", "Ti", "Ti", "Ti", "Ti", "Ti", "Ti", "Ti", "Ti", "Ti", "Ti", "Ti", "Ti", "Ti", "Ti", "Ti", "Ti", "Ti", "Ti", "Ti", "Ti", "Ti", "Ti", "Ti", "Ti", "Ti", "Ti", "Ti", "Ti", "Ti", "Ti", "Ti", "Ti", "Ti"], "positions_A": [[-21.98, -1.46, 19.086], [-22.06, 0.405, 20.777], [-22.022, 0.327, 17.269], [-23.745, 1.198, 19.084], [-23.744, 3.265, 20.616], [-23.734, 3.211, 17.48], [-18.794, -1.517, 19.019], [-18.792, 0.414, 20.698], [-18.676, 0.535, 17.464], [-20.488, 1.364, 19.081], [-20.412, 3.273, 20.734], [-20.36, 3.312, 17.421], [-21.99, 4.294, 19.069], [-22.028, 6.139, 20.745], [-22.123, 6.088, 17.228], [-17.06, 1.501, 19.177], [-17.177, 3.322, 20.903], [-17.042, 3.355, 17.392], [-18.69, 4.261, 19.126], [-18.844, 6.166, 20.772], [-18.649, 6.211, 17.331], [-13.738, 1.379, 19.407], [-13.821, 3.326, 20.96], [-13.805, 3.225, 17.658], [-15.503, 4.217, 19.27], [-15.466, 6.175, 20.891], [-15.366, 6.25, 17.706], [-17.151, 7.163, 19.236], [-17.179, 9.032, 20.93], [-16.965, 9.079, 17.613], [-10.875, 1.099, 19.068], [-10.448, 3.131, 20.706], [-10.552, 3.179, 17.576], [-12.172, 4.252, 19.243], [-12.074, 6.085, 20.947], [-12.3, 6.065, 17.413], [-13.629, 7.157, 19.347], [-13.812, 8.962, 21.088], [-13.75, 9.106, 16.377], [-10.186, 3.837, 15.194], [-5.591, 4.716, 15.409], [-1.142, 5.622, 15.253], [-9.773, 1.076, 15.257], [-5.134, 1.77, 15.234], [-0.546, 2.862, 15.195], [-9.015, -1.748, 15.5], [-4.62, -1.013, 15.302], [0.081, 0.154, 15.253], [-6.616, -2.777, 14.516], [-3.675, 6.595, 14.396], [-12.332, 2.064, 14.373], [-7.665, 2.974, 14.526], [-3.125, 3.7, 14.496], [-11.699, -0.982, 14.379], [-7.167, 0.063, 14.372], [-2.55, 0.829, 14.556], [-11.141, -3.69, 14.542], [-8.888, -3.333, 12.832], [-5.956, 6.19, 12.832], [-1.374, 7.142, 12.832], [-9.988, 2.381, 12.832], [-5.406, 3.333, 12.832], [-0.825, 4.285, 12.832], [-9.438, -0.476, 12.832], [-4.856, 0.476, 12.832], [-0.275, 1.428, 12.832], [-6.872, -1.428, 11.96], [-2.291, -0.476, 11.96], [-12.554, 3.333, 11.96], [-7.972, 4.285, 11.96], [-3.39, 5.238, 11.96], [-12.004, 0.476, 11.96], [-7.422, 1.428, 11.96], [-2.841, 2.381, 11.96], [-11.454, -2.381, 11.96], [-9.163, -1.904, 10.302], [-4.582, -0.952, 10.302], [-1.649, 8.57, 10.302], [-10.263, 3.809, 10.302], [-5.681, 4.761, 10.302], [-1.1, 5.714, 10.302], [-9.713, 0.952, 10.302], [-5.131, 1.904, 10.302], [-0.55, 2.857, 10.302], [-7.147, 0.0, 9.429], [-2.566, 0.952, 9.429], [-11.179, -3.809, 9.429], [-6.598, -2.857, 9.429], [-3.665, 6.666, 9.429], [-12.279, 1.904, 9.429], [-7.697, 2.857, 9.429], [-3.116, 3.809, 9.429], [-11.729, -0.952, 9.429], [-9.438, -0.476, 7.821], [-4.856, 0.476, 7.821], [-0.275, 1.428, 7.821], [-8.888, -3.333, 7.821], [-5.956, 6.19, 7.821], [-1.374, 7.142, 7.821], [-9.988, 2.381, 7.821], [-5.406, 3.333, 7.821], [-0.825, 4.285, 7.821], [-7.422, 1.428, 6.991], [-2.841, 2.381, 6.991], [-11.454, -2.381, 6.991], [-6.872, -1.428, 6.991], [-2.291, -0.476, 6.991], [-12.554, 3.333, 6.991], [-7.972, 4.285, 6.991], [-3.39, 5.238, 6.991], [-12.004, 0.476, 6.991]]}}, {"contact_thickness": "10 planes", "contact_strains": [0.0143, -0.009], "area_A2": 122.51, "weight": 0.5, "values": {"electron_barrier_eV": 0.872, "hole_barrier_eV": 0.877, "work_function_of_slab_underside_eV": 3.977, "vacuum_level_change_on_adding_sheet_eV": 0.365, "rigid_work_of_separation_J_per_m2": 2.139, "spacing_between_outer_planes_A": 2.094}, "largest_force_eV_per_A": 0.035, "structure_from_learned_potential": {"cell_A": [[-1.649, 8.57, 0.0], [-13.195, -5.714, 0.0], [0.0, 0.0, 30.669]], "symbols": ["W", "Se", "Se", "W", "Se", "Se", "W", "Se", "Se", "W", "Se", "Se", "W", "Se", "Se", "W", "Se", "Se", "W", "Se", "Se", "W", "Se", "Se", "W", "Se", "Se", "W", "Se", "Se", "W", "Se", "Se", "W", "Se", "Se", "W", "Se", "Se", "Ti", "Ti", "Ti", "Ti", "Ti", "Ti", "Ti", "Ti", "Ti", "Ti", "Ti", "Ti", "Ti", "Ti", "Ti", "Ti", "Ti", "Ti", "Ti", "Ti", "Ti", "Ti", "Ti", "Ti", "Ti", "Ti", "Ti", "Ti", "Ti", "Ti", "Ti", "Ti", "Ti", "Ti", "Ti", "Ti", "Ti", "Ti", "Ti", "Ti", "Ti", "Ti", "Ti", "Ti", "Ti", "Ti", "Ti", "Ti", "Ti", "Ti", "Ti", "Ti", "Ti", "Ti", "Ti", "Ti", "Ti", "Ti", "Ti", "Ti", "Ti", "Ti", "Ti", "Ti", "Ti", "Ti", "Ti", "Ti", "Ti", "Ti", "Ti", "Ti", "Ti", "Ti", "Ti", "Ti", "Ti", "Ti", "Ti", "Ti", "Ti", "Ti", "Ti", "Ti", "Ti", "Ti", "Ti", "Ti", "Ti", "Ti"], "positions_A": [[-16.198, 1.377, 21.789], [-16.212, 3.226, 23.529], [-15.982, 3.26, 20.131], [-17.652, 4.274, 21.727], [-17.865, 6.135, 23.399], [-17.715, 6.142, 19.965], [-12.731, 1.42, 21.89], [-12.859, 3.2, 23.669], [-12.661, 3.362, 18.946], [-14.46, 4.136, 21.966], [-14.503, 6.108, 23.53], [-14.472, 5.986, 20.23], [-16.149, 7.015, 21.808], [-16.162, 8.959, 23.438], [-16.063, 9.054, 20.258], [-11.578, 3.954, 21.65], [-11.111, 5.966, 23.261], [-11.204, 6.0, 20.169], [-12.868, 7.03, 21.798], [-12.777, 8.91, 23.471], [-12.969, 8.871, 20.008], [-7.768, 4.24, 21.613], [-7.88, 6.08, 23.315], [-7.92, 6.052, 19.801], [-9.445, 7.12, 21.627], [-9.544, 8.907, 23.398], [-9.502, 8.849, 19.71], [-11.179, 9.666, 21.645], [-11.221, 11.766, 23.148], [-11.217, 11.728, 20.131], [-4.592, 4.246, 21.637], [-4.678, 6.086, 23.356], [-4.499, 6.173, 19.84], [-6.265, 6.936, 21.59], [-6.293, 8.946, 23.192], [-6.18, 9.041, 20.117], [-8.091, 9.898, 21.621], [-7.887, 11.785, 23.297], [-7.874, 11.803, 19.896], [-10.34, 3.904, 17.853], [-5.575, 4.655, 17.852], [-1.157, 5.666, 17.749], [-9.693, 1.106, 18.123], [-5.184, 1.774, 17.899], [-0.46, 2.894, 17.812], [-9.039, -1.783, 17.844], [-4.568, -1.138, 18.098], [-0.03, -0.076, 17.844], [-6.57, -2.813, 17.048], [-3.66, 6.512, 16.981], [-12.257, 1.872, 16.915], [-7.724, 2.907, 16.929], [-3.079, 3.541, 17.137], [-11.681, -0.846, 17.077], [-7.129, 0.072, 16.994], [-2.569, 0.759, 16.939], [-11.211, -3.649, 16.916], [-8.888, -3.333, 15.415], [-5.956, 6.19, 15.415], [-1.374, 7.142, 15.415], [-9.988, 2.381, 15.415], [-5.406, 3.333, 15.415], [-0.825, 4.285, 15.415], [-9.438, -0.476, 15.415], [-4.856, 0.476, 15.415], [-0.275, 1.428, 15.415], [-6.872, -1.428, 14.489], [-2.291, -0.476, 14.489], [-12.554, 3.333, 14.489], [-7.972, 4.285, 14.489], [-3.39, 5.238, 14.489], [-12.004, 0.476, 14.489], [-7.422, 1.428, 14.489], [-2.841, 2.381, 14.489], [-11.454, -2.381, 14.489], [-9.163, -1.904, 12.83], [-4.582, -0.952, 12.83], [-1.649, 8.57, 12.83], [-10.263, 3.809, 12.83], [-5.681, 4.761, 12.83], [-1.1, 5.714, 12.83], [-9.713, 0.952, 12.83], [-5.131, 1.904, 12.83], [-0.55, 2.857, 12.83], [-7.147, 0.0, 11.95], [-2.566, 0.952, 11.95], [-11.179, -3.809, 11.95], [-6.598, -2.857, 11.95], [-3.665, 6.666, 11.95], [-12.279, 1.904, 11.95], [-7.697, 2.857, 11.95], [-3.116, 3.809, 11.95], [-11.729, -0.952, 11.95], [-9.438, -0.476, 10.268], [-4.856, 0.476, 10.268], [-0.275, 1.428, 10.268], [-8.888, -3.333, 10.268], [-5.956, 6.19, 10.268], [-1.374, 7.142, 10.268], [-9.988, 2.381, 10.268], [-5.406, 3.333, 10.268], [-0.825, 4.285, 10.268], [-7.422, 1.428, 9.4], [-2.841, 2.381, 9.4], [-11.454, -2.381, 9.4], [-6.872, -1.428, 9.4], [-2.291, -0.476, 9.4], [-12.554, 3.333, 9.4], [-7.972, 4.285, 9.4], [-3.39, 5.238, 9.4], [-12.004, 0.476, 9.4], [-9.713, 0.952, 7.835], [-5.131, 1.904, 7.835], [-0.55, 2.857, 7.835], [-9.163, -1.904, 7.835], [-4.582, -0.952, 7.835], [-1.649, 8.57, 7.835], [-10.263, 3.809, 7.835], [-5.681, 4.761, 7.835], [-1.1, 5.714, 7.835], [-7.697, 2.857, 7.0], [-3.116, 3.809, 7.0], [-11.729, -0.952, 7.0], [-7.147, 0.0, 7.0], [-2.566, 0.952, 7.0], [-11.179, -3.809, 7.0], [-6.598, -2.857, 7.0], [-3.665, 6.666, 7.0], [-12.279, 1.904, 7.0]]}, "structure_after_dft": {"cell_A": [[-1.649, 8.57, 0.0], [-13.195, -5.714, 0.0], [0.0, 0.0, 30.669]], "symbols": ["W", "Se", "Se", "W", "Se", "Se", "W", "Se", "Se", "W", "Se", "Se", "W", "Se", "Se", "W", "Se", "Se", "W", "Se", "Se", "W", "Se", "Se", "W", "Se", "Se", "W", "Se", "Se", "W", "Se", "Se", "W", "Se", "Se", "W", "Se", "Se", "Ti", "Ti", "Ti", "Ti", "Ti", "Ti", "Ti", "Ti", "Ti", "Ti", "Ti", "Ti", "Ti", "Ti", "Ti", "Ti", "Ti", "Ti", "Ti", "Ti", "Ti", "Ti", "Ti", "Ti", "Ti", "Ti", "Ti", "Ti", "Ti", "Ti", "Ti", "Ti", "Ti", "Ti", "Ti", "Ti", "Ti", "Ti", "Ti", "Ti", "Ti", "Ti", "Ti", "Ti", "Ti", "Ti", "Ti", "Ti", "Ti", "Ti", "Ti", "Ti", "Ti", "Ti", "Ti", "Ti", "Ti", "Ti", "Ti", "Ti", "Ti", "Ti", "Ti", "Ti", "Ti", "Ti", "Ti", "Ti", "Ti", "Ti", "Ti", "Ti", "Ti", "Ti", "Ti", "Ti", "Ti", "Ti", "Ti", "Ti", "Ti", "Ti", "Ti", "Ti", "Ti", "Ti", "Ti", "Ti", "Ti", "Ti"], "positions_A": [[-16.099, 1.45, 21.773], [-16.124, 3.315, 23.469], [-15.913, 3.362, 20.145], [-17.652, 4.352, 21.715], [-17.77, 6.176, 23.439], [-17.638, 6.208, 19.932], [-12.569, 1.436, 21.878], [-12.756, 3.241, 23.619], [-12.672, 3.388, 18.922], [-14.335, 4.225, 21.942], [-14.413, 6.175, 23.494], [-14.395, 6.078, 20.199], [-16.097, 7.07, 21.806], [-16.059, 9.029, 23.424], [-15.962, 9.103, 20.244], [-11.467, 3.956, 21.603], [-11.042, 5.981, 23.245], [-11.144, 6.034, 20.113], [-12.76, 7.109, 21.78], [-12.672, 8.937, 23.488], [-12.895, 8.913, 19.936], [-7.732, 4.292, 21.609], [-7.779, 6.136, 23.289], [-7.869, 6.086, 19.768], [-9.378, 7.104, 21.626], [-9.463, 8.972, 23.315], [-9.419, 8.897, 19.816], [-11.152, 9.759, 21.623], [-11.142, 11.83, 23.153], [-11.128, 11.777, 20.023], [-4.444, 4.259, 21.667], [-4.59, 6.164, 23.314], [-4.402, 6.208, 19.87], [-6.192, 7.045, 21.562], [-6.193, 8.981, 23.238], [-6.079, 9.1, 20.009], [-7.889, 9.938, 21.624], [-7.81, 11.841, 23.278], [-7.757, 11.878, 19.956], [-10.339, 3.919, 17.786], [-5.703, 4.633, 17.763], [-1.105, 5.716, 17.734], [-9.582, 1.106, 18.035], [-5.176, 1.848, 17.833], [-0.487, 3.008, 17.789], [-9.093, -1.886, 17.732], [-4.509, -0.996, 17.944], [-0.063, -0.093, 17.798], [-6.572, -2.74, 17.073], [-3.682, 6.561, 17.04], [-12.259, 1.869, 16.924], [-7.72, 2.918, 16.912], [-3.104, 3.695, 17.099], [-11.692, -0.829, 17.11], [-7.172, 0.076, 17.058], [-2.578, 0.889, 16.942], [-11.244, -3.644, 16.922], [-8.888, -3.333, 15.379], [-5.956, 6.19, 15.379], [-1.374, 7.142, 15.379], [-9.988, 2.381, 15.379], [-5.406, 3.333, 15.379], [-0.825, 4.285, 15.379], [-9.438, -0.476, 15.379], [-4.856, 0.476, 15.379], [-0.275, 1.428, 15.379], [-6.872, -1.428, 14.517], [-2.291, -0.476, 14.517], [-12.554, 3.333, 14.517], [-7.972, 4.285, 14.517], [-3.39, 5.238, 14.517], [-12.004, 0.476, 14.517], [-7.422, 1.428, 14.517], [-2.841, 2.381, 14.517], [-11.454, -2.381, 14.517], [-9.163, -1.904, 12.843], [-4.582, -0.952, 12.843], [-1.649, 8.57, 12.843], [-10.263, 3.809, 12.843], [-5.681, 4.761, 12.843], [-1.1, 5.714, 12.843], [-9.713, 0.952, 12.843], [-5.131, 1.904, 12.843], [-0.55, 2.857, 12.843], [-7.147, 0.0, 11.983], [-2.566, 0.952, 11.983], [-11.179, -3.809, 11.983], [-6.598, -2.857, 11.983], [-3.665, 6.666, 11.983], [-12.279, 1.904, 11.983], [-7.697, 2.857, 11.983], [-3.116, 3.809, 11.983], [-11.729, -0.952, 11.983], [-9.438, -0.476, 10.315], [-4.856, 0.476, 10.315], [-0.275, 1.428, 10.315], [-8.888, -3.333, 10.315], [-5.956, 6.19, 10.315], [-1.374, 7.142, 10.315], [-9.988, 2.381, 10.315], [-5.406, 3.333, 10.315], [-0.825, 4.285, 10.315], [-7.422, 1.428, 9.442], [-2.841, 2.381, 9.442], [-11.454, -2.381, 9.442], [-6.872, -1.428, 9.442], [-2.291, -0.476, 9.442], [-12.554, 3.333, 9.442], [-7.972, 4.285, 9.442], [-3.39, 5.238, 9.442], [-12.004, 0.476, 9.442], [-9.713, 0.952, 7.844], [-5.131, 1.904, 7.844], [-0.55, 2.857, 7.844], [-9.163, -1.904, 7.844], [-4.582, -0.952, 7.844], [-1.649, 8.57, 7.844], [-10.263, 3.809, 7.844], [-5.681, 4.761, 7.844], [-1.1, 5.714, 7.844], [-7.697, 2.857, 7.016], [-3.116, 3.809, 7.016], [-11.729, -0.952, 7.016], [-7.147, 0.0, 7.016], [-2.566, 0.952, 7.016], [-11.179, -3.809, 7.016], [-6.598, -2.857, 7.016], [-3.665, 6.666, 7.016], [-12.279, 1.904, 7.016]]}}], "notes_on_the_results": {"notes": ["in the first cell, the atoms of the sheet's lowest plane differ in height by 1.3 Å, so the barriers are means over unlike places", "in the second cell, the atoms of the sheet's lowest plane differ in height by 1.3 Å, so the barriers are means over unlike places", "a bond in the sheet has changed by over 10%, so the barriers only say where the free sheet's edges would lie"]}, "run_times": ["starting structure from the learned potential PET-MAD, 2 runs (111 to 129 atoms): 81 to 91 s each on 16 vCPUs (AMD EPYC, Intel Xeon).", "r²SCAN+rVV10 relaxation in our DFT code, 2 runs (111 to 129 atoms): 1,176 to 1,214 s each on 60 vCPUs (AMD EPYC).", "r²SCAN+rVV10 single point in our DFT code, 2 runs (111 to 129 atoms): 260 to 364 s each on 60 vCPUs (AMD EPYC).", "r²SCAN+rVV10 single points on the whole and its two parts in our DFT code, 2 runs (111 to 129 atoms): 247 to 380 s each on 60 vCPUs (AMD EPYC)."]}